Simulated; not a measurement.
{"formula": "TlPbTeI", "space_group": "R3m", "property": "refractive index and optical absorption", "method": {"name": "r²SCAN with spin–orbit coupling, by independent particles, with the shift that would give HSE06's gap without the coupling, and without excitons, local fields or phonons", "program": "dft", "known_error": "In our tests it missed 15 measured gaps of compounds of Tl, Pb or Bi by 0.4 eV on average, mostly too low, and eight refractive indices were 4% too high."}, "notes": ["Each transition is smeared by 0.1 eV, which limits how well an onset is placed.", "In our tests on five halides of Tl or Pb, HSE06's gap with the coupling was 0.4 to 1.0 eV narrower than the measured one.", "The remaining notes are on the crystal's structure and ground state.", "The ground state's two gaps alone don't show whether spin–orbit coupling has inverted the bands.", "Without spin–orbit coupling, the gap in r²SCAN+rVV10 of a compound of Pb, Bi or Po can be far wider than the real one, as it is in PbTe and Bi₂Te₃.", "With spin–orbit coupling a gap in r²SCAN+rVV10 is usually too narrow, unless the bands are inverted, so it needn't be nearer the real one than the gap without."], "values": {"refractive_index_at_long_wavelengths": 3.35, "electronic_permittivity": 11.2, "refractive_index_at_589_nm": 4.21, "refractive_index_at_589_nm_by_polarisation": {"across c": 4.23, "along c": 4.18}, "birefringence_at_long_wavelengths": 0.035, "birefringence_at_589_nm": 0.055, "abbe_number": null, "onset_of_direct_absorption_at_1_per_μm_eV": 1.03, "onset_above_band_gap_eV": 0.18, "onset_of_direct_absorption_at_10_per_μm_eV": 1.77, "direct_absorption_at_589_nm_per_μm": 20, "efficiency_of_an_ideal_solar_cell_0.5_μm_thick_by_direct_absorption_percent": 23.9}, "structure": {"cell": {"a": 4.586, "c": 25.068}, "sites": [["Tl", "3a", 0, 0, 0], ["Pb", "3a", 0, 0, 0.1818], ["Te", "3a", 0, 0, 0.582], ["I", "3a", 0, 0, 0.7614]], "relaxed_in": "r²SCAN+rVV10", "starting_structure": "a calculated one from the Alexandria database"}, "ground_state": {"method": "r²SCAN+rVV10", "program": "dft", "energy_above_hull_meV_per_atom": 51, "magnetic_order": "none"}, "notes_on_the_results": {"notes": ["Every transition is moved up by 0.12 eV, which without the coupling would make the least direct gap 1.50 eV, as in HSE06. The coupling narrows r²SCAN's least direct gap by 0.65 eV, to 0.73 eV, which the shift makes 0.85 eV. The band gap is taken as 0.85 eV too, since the change in r²SCAN's would leave the one in HSE06 at 0.85 eV, above that direct gap.", "Some polarisation reaches 1 per μm at 0.97 eV, and at 1.48 eV all of them do, a spread of 0.51 eV. By axis, it is first reached at 0.97 eV across c and 1.48 eV along c.", "Up to 8 eV, the mean ε₂, smoothed by 0.1 eV, has peaks of 14 at 2.6 eV and 17 at 3.2 eV.", "Light of 589 nm lies above the direct gap, so the index there is the real part of a complex one, which we haven't tested and which can change fast with the wavelength. The mean index doesn't rise from 656 nm to 486, where it is 4.13 and 4.04, so it has no Abbe number.", "Sunlight (AM1.5G) offers 52.3 mA/cm² above the band gap of 0.85 eV, of which a film 500 nm thick on a mirror, with no reflection at its front, absorbs 46.3. With only the radiative loss of a perfect absorber with that gap, a film's efficiency would be 23.9%.", "Without the coupling, by the same functional and shift, absorption would reach 1 per μm at 1.99 eV, which is 0.58 eV above its band gap of 1.41 eV; the spread between polarisations would be 0.24 eV; at 589 nm the absorption would be 1.6 per μm and the index 3.83; a film's efficiency would be 19.8%."]}, "run_times": {"this_property": ["r²SCAN single point, 2 runs (4 atoms): 6 s (64 k-points) and 11 s (256 k-points) on 4 vCPUs (Intel Xeon).", "r²SCAN single point with band energies, 3 runs (4 atoms, 64 k-points): from 9 s (bands at 20 k-points) to 12 s (bands at 12 k-points) on 4 vCPUs (Intel Xeon), summing to 33 s.", "HSE06 single point with band energies (4 atoms, 108 k-points, bands at 2 k-points): 24 s on 16 vCPUs (Intel Xeon).", "r²SCAN+SOC single point with band energies (4 atoms, 64 k-points, with a search for the band edges over many further k-points): 7 s on 16 vCPUs (Intel Xeon).", "r²SCAN+SOC single point with independent-particle optics (4 atoms, 196 k-points, 12,544-point k-mesh for the optics, 114 bands): 8.2 min on 16 vCPUs (Intel Xeon).", "r²SCAN single point with independent-particle optics (4 atoms, 196 k-points, 12,544-point k-mesh for the optics, 57 bands): 94 s on 16 vCPUs (Intel Xeon).", "r²SCAN single point with independent-particle optics (4 atoms, 108 k-points, 57 bands, k·p interpolation between the k-points): 38 s on 4 vCPUs (Intel Xeon).", "Together these used 2.8 vCPU-hours."]}}